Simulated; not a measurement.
{"material": "amorphous In₅₀Sn₅₀ oxide", "family": "amorphous oxide semiconductors", "design": {"base": "Sn", "second": "In", "second_percent": 50, "third": null, "third_percent": 0, "fourth": null, "fourth_percent": 0}, "nominal_atomic_percent": {"In": 18.18, "O": 63.64, "Sn": 18.18}, "method": "One cell of this glass, which learned potentials quenched from the melt and DFT then relaxed. One cell's values scatter about the glass's. Springs kept the hot anions from pairing. So fast a quench leaves more disorder than a real glass has, and the composition may really crystallise or unmix. VASP then calculated the cells in r²SCAN+rVV10 at one k-point, without spin. A cell counts as relaxed if no force is over 0.15 eV/Å. A learned potential proposes how the ions follow a strain or a field, and directions in which it slides are pinned. That can leave one cell's modulus a fifth too high. The moduli are Voigt's averages, an upper bound. Neighbours are counted within 1.32 times the cation's usual distance to its three nearest anions, and their means are over the cations. The mean bond length averages each kind of bond's median. The formation energy is from the elements' crystals and molecules, whose runs had their own cutoff and k-meshes, with no correction. The electrons' responses are plain r²SCAN's. ε∞ is from our DFT code, by perturbation theory on a 3×3×3 mesh, with the cells as VASP had relaxed them. The ions' part of κ is VASP's, with Born charges from a finite field at one k-point. The spectrum is VASP's, of independent electrons on a 3×3×3 mesh, with the empty bands raised by HSE06's shift. Tauc's line is fitted where α is 30,000 to 200,000 per cm, and no gap is given where it ends well below the cells' lowest transitions. The index is at 633 nm, from our DFT code's ε∞, with that spectrum's dispersion.", "check_against_measurements": {"summary": "Against measurements on dense films and bulk glasses of oxides and oxynitrides, this method's mean error, and its root-mean-square error in a change, were: density 1% low and 5% (45 cases); Young's modulus 18% low and 21% (29 cases); index 1% high and 3% (34 cases); dielectric constant κ 3% low and 37% (76 cases); Tauc gap 13% low and 23% (31 cases, and 1 with no value). Over amorphous materials of all sorts, they were 1% high and 2% for 50 bond lengths, and 1% high and 13% for 53 coordination numbers. No formation energy or thermal conductivity was compared. Those cases had ε∞ from VASP's finite field at one k-point, so the index and κ with our DFT code's ε∞ haven't been compared with measurements.", "properties": {"density": {"bar": "met", "least_change_taken_as_resolved": "12%"}, "Young's modulus": {"bar": "missed, with an error in a change of 21% (23% among films), against a bar of 11% and 64% for predicting no change", "least_change_taken_as_resolved": "26%"}, "refractive index": {"bar": "missed, with an error in a change of 4.1% among films, against a bar of 3.5% and 19% for predicting no change", "least_change_taken_as_resolved": "7%"}, "dielectric constant κ": {"bar": "missed, with an error in a change of 37% (45% among films), against a bar of 15% and 90% for predicting no change", "least_change_taken_as_resolved": "57%"}, "mean bond length": {"bar": "missed, with an error in a change of 2.7% among films, against a bar of 2% and 22% for predicting no change", "least_change_taken_as_resolved": "4%"}, "mean coordination number": {"bar": "missed, with an error in a change of 13% (15% among films), against a bar of 10% and 69% for predicting no change", "least_change_taken_as_resolved": "17%"}}}, "atoms_in_the_cell": {"In": 18, "O": 63, "Sn": 18}, "density_g_per_cm3": 6.978, "youngs_modulus_gpa": 130.121, "mean_coordination": 5.917, "mean_bond_length_angstrom": 2.122, "formation_energy_ev_per_atom": -1.797, "static_dielectric_constant": 18.125, "refractive_index": 2.206, "bulk_modulus_gpa": 141.619, "shear_modulus_gpa": 48.305, "electronic_dielectric_constant": 4.545, "hse06_gap_between_levels_at_gamma_ev": 2.104, "failures": [], "structure_from_the_learned_potential": {"cubic_cell_side_angstrom": 10.762, "positions_angstrom": {"In": [[0.113, 3.948, 9.148], [7.539, 9.086, 6.058], [10.095, 0.357, 4.422], [10.645, 8.212, 1.282], [4.835, 1.534, 5.299], [1.948, 5.354, 5.931], [5.674, 6.015, 5.773], [3.425, 8.513, 6.205], [5.244, 8.968, 3.115], [10.665, 2.812, 6.352], [2.154, 0.673, 8.195], [4.533, 0.879, 0.364], [7.485, 9.597, 0.01], [5.614, 8.217, 8.514], [5.988, 0.554, 8.023], [5.491, 6.229, 0.466], [8.644, 6.499, 10.248], [2.276, 10.286, 3.12]], "O": [[3.626, 2.355, 1.905], [9.171, 5.017, 3.088], [9.443, 7.973, 2.983], [6.258, 3.957, 0.947], [5.495, 4.27, 7.027], [3.756, 6.038, 4.869], [6.453, 2.509, 9.211], [9.238, 0.136, 2.378], [6.552, 7.75, 4.404], [10.334, 6.184, 0.791], [4.333, 7.021, 7.389], [6.929, 9.419, 1.992], [3.079, 10.674, 9.883], [9.008, 1.033, 10.325], [4.054, 1.659, 7.493], [0.949, 10.103, 1.069], [4.028, 7.727, 10.07], [9.097, 2.667, 1.78], [3.37, 8.635, 4.134], [8.02, 4.406, 5.959], [3.783, 10.039, 1.632], [0.914, 2.288, 8.219], [4.722, 7.267, 2.135], [6.759, 2.401, 3.486], [1.731, 7.082, 7.149], [9.052, 6.591, 5.103], [9.235, 8.625, 10.638], [9.972, 8.651, 6.375], [5.374, 9.57, 6.84], [3.819, 5.005, 1.829], [0.655, 9.534, 4.122], [6.608, 1.781, 6.443], [0.234, 10.283, 8.951], [4.187, 3.31, 4.295], [9.073, 2.569, 7.951], [1.259, 6.511, 4.223], [2.071, 9.657, 7.168], [3.607, 2.578, 10.076], [0.919, 1.297, 2.887], [7.912, 10.256, 7.93], [0.691, 2.731, 0.326], [10.51, 0.703, 6.447], [2.731, 4.639, 7.737], [6.782, 7.565, 10.004], [1.688, 5.032, 10.142], [9.834, 7.048, 8.514], [2.906, 0.932, 4.595], [4.423, 5.181, 9.704], [10.617, 4.808, 7.139], [1.502, 7.888, 9.674], [7.864, 5.134, 8.506], [9.166, 4.16, 10.463], [7.114, 7.234, 6.971], [1.97, 7.795, 1.72], [5.754, 10.236, 9.78], [1.418, 4.142, 2.369], [6.523, 5.046, 3.825], [6.575, 1.174, 1.049], [7.426, 6.389, 1.341], [1.519, 3.48, 5.223], [5.513, 0.117, 3.888], [8.122, 10.462, 4.683], [9.617, 2.436, 4.573]], "Sn": [[2.675, 9.024, 0.165], [10.499, 1.063, 1.128], [8.899, 6.058, 7.041], [7.696, 2.685, 0.18], [10.579, 7.825, 4.635], [3.031, 6.709, 3.079], [2.297, 2.631, 3.631], [7.286, 0.421, 2.937], [5.275, 3.719, 2.667], [8.173, 3.648, 4.112], [7.875, 6.698, 3.221], [2.847, 6.365, 8.929], [7.28, 3.42, 7.549], [4.254, 3.548, 8.436], [9.532, 0.631, 8.25], [0.459, 8.505, 8.005], [2.606, 3.749, 0.651], [10.281, 4.345, 1.529]]}}, "structure_relaxed_by_dft": {"cubic_cell_side_angstrom": 10.744, "positions_angstrom": {"In": [[0.113, 3.965, 9.135], [7.524, 9.06, 6.04], [10.086, 0.357, 4.42], [10.625, 8.203, 1.296], [4.829, 1.521, 5.293], [1.933, 5.345, 5.915], [5.648, 6.012, 5.758], [3.414, 8.524, 6.186], [5.226, 8.951, 3.1], [10.644, 2.808, 6.347], [2.146, 0.694, 8.182], [4.53, 0.873, 0.363], [7.476, 9.583, 0.01], [5.61, 8.201, 8.5], [5.966, 0.553, 8.008], [5.488, 6.22, 0.462], [8.631, 6.492, 10.233], [2.277, 10.262, 3.111]], "O": [[3.619, 2.334, 1.904], [9.16, 5.016, 3.097], [9.418, 7.969, 2.99], [6.241, 3.946, 0.941], [5.49, 4.263, 7.005], [3.737, 6.004, 4.849], [6.434, 2.502, 9.193], [9.227, 0.127, 2.367], [6.53, 7.739, 4.405], [10.336, 6.18, 0.794], [4.314, 7.02, 7.37], [6.927, 9.384, 1.992], [3.067, 10.668, 9.867], [8.99, 1.032, 10.311], [4.05, 1.663, 7.473], [0.954, 10.091, 1.063], [4.027, 7.718, 10.056], [9.08, 2.668, 1.79], [3.352, 8.608, 4.119], [8.023, 4.387, 5.946], [3.789, 10.013, 1.625], [0.934, 2.321, 8.201], [4.728, 7.23, 2.143], [6.747, 2.391, 3.474], [1.715, 7.088, 7.102], [9.022, 6.59, 5.103], [9.224, 8.606, 10.623], [9.938, 8.652, 6.364], [5.359, 9.562, 6.814], [3.802, 4.985, 1.822], [0.653, 9.511, 4.107], [6.611, 1.775, 6.426], [0.227, 10.274, 8.95], [4.179, 3.3, 4.295], [9.057, 2.561, 7.949], [1.238, 6.482, 4.189], [2.068, 9.658, 7.168], [3.604, 2.578, 10.056], [0.915, 1.296, 2.887], [7.885, 10.226, 7.922], [0.7, 2.716, 0.318], [10.491, 0.695, 6.45], [2.731, 4.64, 7.717], [6.773, 7.555, 9.996], [1.703, 5.03, 10.128], [9.816, 7.042, 8.498], [2.902, 0.917, 4.594], [4.442, 5.184, 9.668], [10.605, 4.814, 7.124], [1.505, 7.872, 9.642], [7.854, 5.115, 8.498], [9.15, 4.16, 10.455], [7.089, 7.219, 6.976], [1.971, 7.782, 1.712], [5.738, 10.214, 9.763], [1.412, 4.129, 2.373], [6.505, 5.035, 3.821], [6.568, 1.165, 1.047], [7.423, 6.358, 1.339], [1.508, 3.47, 5.211], [5.504, 0.11, 3.884], [8.114, 10.444, 4.678], [9.602, 2.428, 4.569]], "Sn": [[2.669, 9.012, 0.154], [10.488, 1.062, 1.127], [8.877, 6.05, 7.034], [7.682, 2.684, 0.18], [10.56, 7.806, 4.636], [3.02, 6.679, 3.062], [2.296, 2.617, 3.631], [7.278, 0.41, 2.931], [5.266, 3.712, 2.667], [8.161, 3.637, 4.099], [7.851, 6.694, 3.216], [2.851, 6.36, 8.904], [7.269, 3.41, 7.53], [4.253, 3.548, 8.42], [9.499, 0.62, 8.239], [0.454, 8.502, 7.989], [2.592, 3.725, 0.652], [10.263, 4.35, 1.539]]}}, "run_times": ["melt and quench on the learned potential PET-MAD-S 1.6 (99 atoms): 2,568 s on 16 vCPUs (Intel Xeon).", "r²SCAN response to a field in our DFT code, 4 runs (99 atoms): 30 to 33 s each on one H100."]}